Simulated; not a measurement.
{"material": "amorphous Ti₀.₉Y₀.₁O₁.₁₉N₀.₅₁ on SiGe₃", "family": "amorphous insulators on silicon, germanium and other cubic channels", "design": {"channel": "SiGe3", "host": "Ti", "guest": "Y", "share": 0.1, "nitrogen": 0.3}, "what": "one cell of amorphous Ti₀.₉Y₀.₁O₁.₁₉N₀.₅₁", "formula": "Ti36Y4N20O48", "method": "Quenched from the melt with the learned potential PET-MAD, which also gave the vibrations, and relaxed with its cell in r²SCAN (our DFT code). The gap with vibrations is from one snapshot, so its difference from the gap at rest is noisy. A gap is at Γ. It passes over one filled level for every 20 anions, and up to as many empty ones that are spread over fewer than ten atoms. The number of empty levels that are passed over is 1 in r²SCAN, 1 in HSE06, and in dielectric-dependent PBE0 1 at rest and 3 in the snapshot. So those four gaps may not all end on the same level. With 1 empty level passed over in each, and the same filled ones, the gaps would be 2.58, 3.51, 3.63 and 2.99 eV. Our DFT code is version 0.2.0, and VASP is version 6.6.1, in our patched build r10. PET-MAD gives forces in two ways, as the gradient of its energy and by a quicker direct prediction, which needn't agree with it. This cell was quenched with the gradient, and the glasses in the method's own check against measurements with the direct forces. The optical permittivity is from r²SCAN in VASP.", "check_against_measurements": {"summary": "This method failed its check, against internal photoemission from one group on 12 channels and photoemission from seven groups on silicon. Between channels, a change in the insulator's conduction edge over the channel's valence edge was 0.68 eV off (root mean square), where 0.5 was allowed and predicting no change gives 0.70. A change of insulator was 0.69 eV off for electrons, against 0.64, and 0.87 for holes, against 0.92. Without silica, both were about twice as far off as predicting no change. Against internal photoemission, the conduction edges of insulators other than silica lay 0.5 eV too low on silicon, on average, and 0.5 eV too high on germanium. Barriers for holes were 0.7 eV too high on average, and Al₂O₃'s and HfO₂'s on silicon 0.9 to 2.3 eV too high. Nine of the alloy channels weren't compared, SiGe among them. The channel's gap, which the barrier for electrons subtracts, is unchecked, as are the density, the permittivity and the bonds.", "properties": {}}, "caveats": ["By our own rule, a cell is partly crystallised if its cations' strongest Bragg peak is over half a perfect crystal's. Glassy ones have 0.15 to 0.4 of it, and some lie between.", "The hybrid's gaps of these glasses can miss those of real films by about 2 eV either way. Silica's is 9.9 eV against a measured 8.9 (Afanas'ev and Stesmans, 2000)."], "quench_ps": 14.7, "partly_crystallised": false, "density_g_cm3": 3.788, "optical_permittivity_zz": 5.802, "gap_ev": {"r2scan": 2.576, "hse06": 3.509, "dielectric_dependent_pbe0": 3.63, "dielectric_dependent_pbe0_with_vibrations": 3.252}, "cations": {"Ti": {"anions_around": 5.361, "median_bond_angstrom": 1.949}, "Y": {"anions_around": 6.75, "median_bond_angstrom": 2.346}}, "largest_force_left_ev_angstrom": 0.023, "structure_from_learned_potential": {"lattice_angstrom": [[11.102, 0.0, 0.0], [0.0, 11.102, 0.0], [0.0, 0.0, 11.102]], "sites_fractional": [["N", 0.8669, 0.2287, 0.3291], ["O", 0.1117, 0.9529, 0.4847], ["Ti", 0.5567, 0.8433, 0.3085], ["O", 0.4378, 0.1915, 0.1466], ["N", 0.0545, 0.7274, 0.3304], ["O", 0.2216, 0.1659, 0.5781], ["N", 0.5536, 0.0057, 0.2547], ["O", 0.7163, 0.79, 0.3162], ["N", 0.0362, 0.8173, 0.6946], ["Ti", 0.6854, 0.5814, 0.2651], ["N", 0.486, 0.6182, 0.6372], ["Ti", 0.2602, 0.377, 0.4475], ["N", 0.9227, 0.3872, 0.5357], ["Y", 0.8014, 0.1437, 0.735], ["O", 0.9466, 0.3095, 0.7602], ["Y", 0.3984, 0.7838, 0.555], ["O", 0.1807, 0.4191, 0.9246], ["Y", 0.1939, 0.6099, 0.9566], ["Ti", 0.9748, 0.3659, 0.3767], ["O", 0.9829, 0.6265, 0.5827], ["O", 0.3965, 0.6513, 0.9625], ["O", 0.5761, 0.8601, 0.488], ["Ti", 0.5714, 0.3766, 0.8706], ["Ti", 0.507, 0.5008, 0.517], ["Ti", 0.9333, 0.0966, 0.421], ["Ti", 0.914, 0.5166, 0.0868], ["N", 0.5412, 0.7069, 0.1707], ["O", 0.4287, 0.1486, 0.7429], ["Ti", 0.0902, 0.7788, 0.1549], ["N", 0.779, 0.0274, 0.4181], ["Ti", 0.5181, 0.7659, 0.9935], ["Ti", 0.7101, 0.1414, 0.3018], ["Ti", 0.4208, 0.6208, 0.2505], ["Ti", 0.2462, 0.3683, 0.792], ["Ti", 0.4301, 0.5847, 0.8051], ["O", 0.7605, 0.7399, 0.6535], ["O", 0.674, 0.4368, 0.1979], ["N", 0.1714, 0.4231, 0.636], ["O", 0.2003, 0.6996, 0.527], ["Ti", 0.2559, 0.9277, 0.0082], ["N", 0.9697, 0.0553, 0.8637], ["N", 0.4139, 0.4167, 0.8091], ["Ti", 0.8429, 0.41, 0.8388], ["Ti", 0.7385, 0.8945, 0.515], ["O", 0.7454, 0.9612, 0.6653], ["O", 0.3115, 0.9509, 0.6138], ["O", 0.0467, 0.5932, 0.8043], ["Ti", 0.1468, 0.0639, 0.2003], ["Ti", 0.7042, 0.8782, 0.8154], ["O", 0.3286, 0.2944, 0.3413], ["Ti", 0.8873, 0.249, 0.1411], ["O", 0.4044, 0.7733, 0.3585], ["N", 0.1717, 0.2166, 0.7854], ["Ti", 0.0471, 0.2775, 0.6212], ["O", 0.684, 0.8306, 0.0144], ["O", 0.9279, 0.8245, 0.1446], ["N", 0.2009, 0.9922, 0.8504], ["O", 0.2725, 0.074, 0.3152], ["Ti", 0.0508, 0.8054, 0.5274], ["Ti", 0.8293, 0.7558, 0.0209], ["O", 0.8783, 0.367, 0.0035], ["O", 0.2549, 0.6517, 0.2075], ["O", 0.3394, 0.534, 0.4217], ["N", 0.1317, 0.8064, 0.9766], ["O", 0.0157, 0.0361, 0.2919], ["O", 0.0494, 0.6026, 0.092], ["Ti", 0.0977, 0.1386, 0.9227], ["Ti", 0.1854, 0.6265, 0.3614], ["N", 0.713, 0.3165, 0.8091], ["O", 0.8134, 0.6366, 0.1597], ["O", 0.1225, 0.4774, 0.3732], ["O", 0.849, 0.5958, 0.9447], ["O", 0.0244, 0.1743, 0.0938], ["Ti", 0.5295, 0.3417, 0.1732], ["O", 0.0925, 0.2652, 0.4359], ["Ti", 0.2766, 0.0859, 0.7317], ["Ti", 0.6528, 0.6271, 0.7071], ["O", 0.6458, 0.1913, 0.6021], ["Ti", 0.1385, 0.586, 0.6612], ["N", 0.7459, 0.1521, 0.1395], ["Ti", 0.8806, 0.732, 0.3189], ["O", 0.2234, 0.0929, 0.0459], ["O", 0.6054, 0.539, 0.8546], ["N", 0.1938, 0.907, 0.1721], ["O", 0.5532, 0.5743, 0.37], ["Ti", 0.2539, 0.0418, 0.4835], ["O", 0.5715, 0.3015, 0.0151], ["O", 0.5735, 0.2479, 0.3223], ["Ti", 0.8424, 0.5278, 0.5427], ["O", 0.8168, 0.5412, 0.7255], ["O", 0.8905, 0.8216, 0.4683], ["O", 0.9535, 0.139, 0.5898], ["N", 0.5734, 0.7625, 0.8167], ["Y", 0.5806, 0.076, 0.0444], ["O", 0.4312, 0.9058, 0.0078], ["N", 0.8708, 0.8173, 0.8665], ["Ti", 0.0429, 0.9027, 0.845], ["O", 0.4313, 0.4676, 0.1761], ["O", 0.6658, 0.5008, 0.5678], ["Ti", 0.4408, 0.13, 0.3004], ["O", 0.6745, 0.0292, 0.873], ["O", 0.2718, 0.6301, 0.76], ["N", 0.8243, 0.5791, 0.3792], ["Ti", 0.9183, 0.6921, 0.7527], ["O", 0.9441, 0.4074, 0.211], ["O", 0.4296, 0.3544, 0.5489], ["Ti", 0.4937, 0.1991, 0.594], ["O", 0.4333, 0.0975, 0.4751]]}, "structure_after_r2scan": {"lattice_angstrom": [[11.044, -0.012, -0.311], [-0.012, 11.053, 0.31], [-0.311, 0.31, 11.246]], "sites_fractional": [["N", 0.8513, 0.253, 0.3636], ["O", 0.0893, 0.9814, 0.4663], ["Ti", 0.5577, 0.8298, 0.3102], ["O", 0.4392, 0.1882, 0.1468], ["N", 0.055, 0.7313, 0.3236], ["O", 0.2544, 0.1766, 0.5551], ["N", 0.5547, 0.992, 0.2473], ["O", 0.7104, 0.7507, 0.3007], ["N", 0.0232, 0.8383, 0.6791], ["Ti", 0.6985, 0.566, 0.283], ["N", 0.476, 0.6177, 0.6277], ["Ti", 0.2464, 0.3623, 0.4532], ["N", 0.9122, 0.3979, 0.5678], ["Y", 0.7972, 0.1493, 0.7422], ["O", 0.9557, 0.2952, 0.7964], ["Y", 0.4397, 0.8189, 0.5707], ["O", 0.1911, 0.4088, 0.9177], ["Y", 0.1955, 0.6018, 0.9524], ["Ti", 0.9522, 0.3915, 0.3968], ["O", 0.985, 0.6373, 0.5809], ["O", 0.4038, 0.6493, 0.9509], ["O", 0.6092, 0.8648, 0.4786], ["Ti", 0.5809, 0.389, 0.8783], ["Ti", 0.4977, 0.5011, 0.5159], ["Ti", 0.9534, 0.1181, 0.4406], ["Ti", 0.9222, 0.4985, 0.1022], ["N", 0.5096, 0.7153, 0.1741], ["O", 0.4258, 0.1307, 0.7355], ["Ti", 0.0957, 0.7731, 0.1473], ["N", 0.806, 0.0323, 0.4268], ["Ti", 0.5028, 0.763, 0.0166], ["Ti", 0.7209, 0.1535, 0.3229], ["Ti", 0.4092, 0.6057, 0.2581], ["Ti", 0.2552, 0.3609, 0.7909], ["Ti", 0.4285, 0.5852, 0.7922], ["O", 0.7754, 0.7252, 0.6182], ["O", 0.6669, 0.4281, 0.2074], ["N", 0.1706, 0.4278, 0.6464], ["O", 0.1971, 0.7077, 0.5294], ["Ti", 0.2514, 0.935, 0.005], ["N", 0.9637, 0.0439, 0.8603], ["N", 0.4238, 0.4154, 0.8016], ["Ti", 0.853, 0.4088, 0.8562], ["Ti", 0.7638, 0.8954, 0.5268], ["O", 0.7603, 0.9597, 0.6763], ["O", 0.2903, 0.9471, 0.6065], ["O", 0.0469, 0.6001, 0.8018], ["Ti", 0.1492, 0.0862, 0.1765], ["Ti", 0.7017, 0.8854, 0.818], ["O", 0.2829, 0.2991, 0.3316], ["Ti", 0.9121, 0.2292, 0.1676], ["O", 0.4178, 0.7745, 0.3786], ["N", 0.1728, 0.2125, 0.7642], ["Ti", 0.037, 0.291, 0.6394], ["O", 0.6713, 0.7917, 0.9892], ["O", 0.9219, 0.8061, 0.1338], ["N", 0.1948, 0.9914, 0.8446], ["O", 0.2785, 0.0641, 0.3039], ["Ti", 0.0502, 0.8161, 0.5197], ["Ti", 0.8249, 0.726, 0.0094], ["O", 0.8827, 0.356, 0.0219], ["O", 0.2486, 0.6634, 0.2178], ["O", 0.3384, 0.5316, 0.4168], ["N", 0.1394, 0.801, 0.9765], ["O", 0.0218, 0.1266, 0.277], ["O", 0.0533, 0.5918, 0.0857], ["Ti", 0.0875, 0.1446, 0.9045], ["Ti", 0.1865, 0.6316, 0.3767], ["N", 0.7164, 0.3236, 0.8196], ["O", 0.8175, 0.6154, 0.1649], ["O", 0.1131, 0.4877, 0.3961], ["O", 0.8406, 0.5696, 0.957], ["O", 0.0247, 0.1707, 0.0636], ["Ti", 0.5242, 0.3405, 0.1778], ["O", 0.0731, 0.2794, 0.4679], ["Ti", 0.2708, 0.0791, 0.72], ["Ti", 0.6496, 0.6364, 0.6987], ["O", 0.6369, 0.1862, 0.6073], ["Ti", 0.1386, 0.5891, 0.6603], ["N", 0.7591, 0.1503, 0.1627], ["Ti", 0.8868, 0.7313, 0.2977], ["O", 0.2286, 0.106, 0.0295], ["O", 0.6039, 0.5555, 0.8486], ["N", 0.162, 0.9246, 0.1598], ["O", 0.5536, 0.5619, 0.3662], ["Ti", 0.2525, 0.0465, 0.4694], ["O", 0.5714, 0.3071, 0.0223], ["O", 0.5649, 0.2377, 0.3277], ["Ti", 0.8332, 0.54, 0.5553], ["O", 0.8185, 0.5466, 0.7378], ["O", 0.8925, 0.8184, 0.443], ["O", 0.9507, 0.1467, 0.6064], ["N", 0.5792, 0.7861, 0.7487], ["Y", 0.5925, 0.0898, 0.0519], ["O", 0.4226, 0.9104, 0.0078], ["N", 0.867, 0.8001, 0.8606], ["Ti", 0.0409, 0.9003, 0.8395], ["O", 0.4183, 0.4656, 0.176], ["O", 0.661, 0.5068, 0.5712], ["Ti", 0.4487, 0.1071, 0.2941], ["O", 0.6719, 0.0304, 0.882], ["O", 0.2686, 0.6352, 0.7627], ["N", 0.842, 0.5521, 0.3831], ["Ti", 0.9192, 0.6996, 0.7362], ["O", 0.9703, 0.3873, 0.225], ["O", 0.4268, 0.3465, 0.5404], ["Ti", 0.4833, 0.1862, 0.5859], ["O", 0.4409, 0.069, 0.4725]]}, "run_times": ["r²SCAN and HSE06 on the channel's crystal in our DFT code (8 atoms): 227 s on 16 vCPUs (AMD EPYC).", "melt and quench of the insulator on the channel with PET-MAD, 10 runs (234 atoms): 623 to 1,504 s each on 16 vCPUs (AMD EPYC, Intel Xeon).", "r²SCAN relaxation of the stack in our DFT code, 10 runs (234 atoms): 295 to 646 s each on 16 vCPUs (Intel Xeon).", "melt, quench and vibrations of the glass with PET-MAD, on its energy's gradient, 6 runs (108 atoms): 2,384 to 2,624 s each on 4 vCPUs (Intel Xeon).", "r²SCAN relaxation of the glass in our DFT code, 6 runs (108 atoms): 149 to 499 s each on 16 vCPUs (AMD EPYC).", "levels of the glass in our DFT code, once with HSE06 and twice with dielectric-dependent PBE0, 6 runs (108 atoms): 331 to 683 s each on 16 vCPUs (AMD EPYC, Intel Xeon)."]}